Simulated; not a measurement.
{"formula": "K2YHfS4", "space_group": "P2/m", "property": "plasma frequency and Fermi velocity", "method": {"name": "r²SCAN", "program": "The DFT code and BoltzTraP2 26.3.1", "known_error": "In our tests on 28 metals, its plasma frequencies missed the measured ones by 13% in the median and were mostly too high, most of all in the magnets Fe and FeSn, at 1.7 and 2.6 times the measured."}, "notes": ["BoltzTraP2 interpolated the bands from 303 irreducible k-points. The sums over the Fermi surface are at 300 K, without spin–orbit coupling. The plasma frequency is Drude's, unscreened. All electrons are taken to have one mean free path λ, which isn't calculated. Correlations that make electrons heavier are left out."], "structure": {"cell": {"a": 6.737, "b": 3.858, "c": 7.664, "beta": 106.79}, "sites": [["K", "1a", 0, 0, 0], ["K", "1e", 0.5, 0.5, 0], ["Y", "1f", 0, 0.5, 0.5], ["Hf", "1g", 0.5, 0, 0.5], ["S", "2m", 0.2503, 0, 0.7032], ["S", "2n", 0.2807, 0.5, 0.3018]], "relaxed_in": "r²SCAN", "starting_structure": "a calculated one from the Alexandria database"}, "values": {"plasma_frequency_eV": 2.71, "rms_fermi_velocity_1e5_m_per_s": 4.64, "resistivity_times_mean_free_path_1e-16_ohm_m2": 32.3, "lowest_plasma_frequency_eV": 1.32, "highest_plasma_frequency_eV": 3.53, "resistivity_times_mean_free_path_along_best_axis_1e-16_ohm_m2": 20.2, "resistivity_times_mean_free_path_along_worst_axis_1e-16_ohm_m2": 115}, "ground_state": {"method": "r²SCAN", "program": "dft", "energy_above_hull_meV_per_atom": 41, "magnetic_order": "none"}, "notes_on_the_results": {"notes": ["The plasma frequency is 3.53 eV along b, 2.79 along a and 1.32 normal to the ab plane, with a root mean square of 2.71. On their own k-mesh, these sums have 0.31 states per eV and atom at the Fermi level.", "The resistivity times λ is 20.2 × 10⁻¹⁶ Ω m² along b, 28.7 along a and 115 normal to the ab plane, with a harmonic mean of 32.3."]}, "run_times": {"this_property": ["r²SCAN single point with band energies, 3 runs (8 atoms, 240 k-points): from 10 s (bands at 113 k-points) to 18 s (bands at 320 k-points) on 16 vCPUs (Intel Xeon), summing to 43 s.", "BoltzTraP2, band interpolation and Boltzmann transport, 2 runs (8 atoms, 2 bands): 2 s (113 irreducible k-points) and 2 s (303 irreducible k-points) on 4 vCPUs (Intel Xeon).", "Together these used 12 vCPU-minutes."]}}